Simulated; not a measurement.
{"formula": "In3AlP4", "space_group": "P-43m", "property": "point defect", "of": {"defect": "In vacancy"}, "method": {"name": "HSE06 supercell at one k-point, with the atoms held where r²SCAN left them after a search in PBEsol, and corrected for its size", "program": "VASP 6.6.1, with our DFT code for the band gap and the permittivities, and pydefect 0.10.1 for the correction", "known_error": "This sort of defect wasn't checked systematically, but donors' levels deeper than 0.1 eV were 0.3 eV from measured ones on average, and anion vacancies' 0.5 eV; it binds localised holes less deeply than our study in r²SCAN, by up to 2 eV in the widest gaps."}, "notes": ["At a charge of −1 or above, the vacancy's holes can bond the anions around it in many ways. So further starting structures brought those anions together, or moved one towards the empty site. The most promising new structures, if any, were also relaxed in r²SCAN, and count where it finds them clearly lower. A still lower one isn't ruled out.", "The remaining notes are on the crystal's structure and ground state.", "The gap in r²SCAN is typically 20 to 30% too narrow, by our tests."], "caution": "Some of these results are doubtful; see the notes after them.", "structure": {"cell": {"a": 5.793}, "sites": [["In", "3c", 0, 0.5, 0.5], ["Al", "1a", 0, 0, 0], ["P", "4e", 0.2386, 0.2386, 0.2386]], "relaxed_in": "r²SCAN", "starting_structure": "a calculated one from the Alexandria database"}, "values": {"host_band_gap_eV": 2.0, "stable_charges": [3, 1, -2, -3], "transition_levels": [{"charges": "+3/+1", "above_valence_band_eV": 0.49, "below_conduction_band_eV": 1.51}, {"charges": "+1/-2", "above_valence_band_eV": 1.26, "below_conduction_band_eV": 0.75}, {"charges": "-2/-3", "above_valence_band_eV": 1.28, "below_conduction_band_eV": 0.73}]}, "ground_state": {"method": "r²SCAN", "program": "our DFT code", "energy_above_hull_meV_per_atom": 9, "magnetic_order": "none"}, "notes_on_the_results": {"notes": ["Charges from +3 to −3 were calculated, in a supercell of 48 atoms whose images lie 10.0 Å apart. There, at one mean-value k-point, away from Γ, VASP relaxed 42 defect structures with PBEsol, and then, with r²SCAN, the best at each charge that the defect held. A relaxation stops, often at its first step in the second functional, once it is predicted to gain under 4 meV more in the first or 8 meV in the second, and that gain is counted. One that runs out of steps may have up to 50 meV left. The size correction (after Kumagai and Oba) uses a static permittivity of 11.7.", "VASP then ran HSE06 on eight of the defect's structures and on the perfect cell, with the atoms held. Those are the states that were stable in r²SCAN or might become so, and the hybrid hasn't tested any other charge. The valence-band top is the perfect cell's highest level, moved by r²SCAN's step from its k-point to the true top, and the gap of 2.0 eV is HSE06's by our DFT code.", "A hybrid can put a charge's structures and spins in another order than r²SCAN does, and tends to favour bonds between anions. So any other one that r²SCAN had relaxed was to be repeated too, if by r²SCAN's differences of energy it would come within 0.2 eV of being stable in HSE06, or within 0.8 eV where it has more such bonds than r²SCAN's choice. None came so near.", "As the Fermi level rises through the gap, the defect's charge goes from +3 to +1, then −2, then −3. (+3/+1) lies 0.49 eV above the valence-band top and 1.51 eV below the conduction-band bottom. (+1/−2) lies 1.26 eV above the valence-band top and 0.75 eV below the conduction-band bottom. (−2/−3) lies 1.28 eV above the valence-band top and 0.73 eV below the conduction-band bottom.", "Counting from the valence-band top, the study from r²SCAN's energies, in the same gap, has (+3/+1) at 0.39 eV; (+1/−2) at 1.17 eV; (−2/−3) at 1.30 eV. That study's energy at a charge of −2 isn't plain r²SCAN's, whose self-interaction tends to spread a carrier. The trapped hole's energy is taken from its orbital, as calculated in the same structure without that carrier.", "At a charge of −3, its 4 nearest P (at first 2.55 Å away) move about 0.25 Å inwards. At a charge of −2, with one unpaired electron and 67% of the atoms' spin on one P, its 4 nearest P (at first 2.55 Å away) move by up to 0.1 Å outwards and 0.3 Å inwards. At a charge of +1, one P atom nearby moves 2.6 Å, into the empty site, and then has 3 P at 2.27 Å. At a charge of +3, one P atom nearby moves 2.6 Å, into the empty site, and then has 3 P at 2.25 to 2.27 Å.", "With self-interaction taken out, the study in r²SCAN traps a hole 1.30 eV from the valence-band top, at a charge of −2. Methods can differ by half an eV or more on such a carrier, even on one structure.", "At a charge of +1 and +3 it has in effect become P on In's site beside a vacancy of P. No barrier to that change was calculated, so a plain vacancy may persist, with other levels. Only the nearest neighbours are listed, so longer bonds may be left out.", "The charge −2 is stable by only 0.02 eV, which is within this method's error, so it may not be stable at all.", "Separate calculations, on this crystal or similar ones, suggest that, at a charge of +3, +1 or 0, the vacancy may have a lower structure than this search found. So the values that this is estimated to change most aren't given, and others may be off by some tenths of an eV. The other values and notes are for the structures that were found, which may persist behind a barrier that wasn't calculated."]}, "run_times": {"this_property": ["Our DFT code, r²SCAN single point (8 atoms, 54 k-points): 5 s on 4 vCPUs (AMD EPYC).", "Our DFT code, HSE06 single point with band energies (8 atoms, 54 k-points, bands at 1 k-point): 16 s on 16 vCPUs (AMD EPYC).", "Our DFT code, r²SCAN single point with band energies (8 atoms, 5×5×5 k-mesh, bands at 4 k-points): 6 s on 4 vCPUs (AMD EPYC).", "Our DFT code, r²SCAN DFPT Γ-point phonons, permittivity and Born charges with their ground state (8 atoms, 5×5×5 k-mesh, further k-points of its own for the field's response): 20 s on 16 vCPUs (AMD EPYC).", "pydefect, finite-size charge corrections, 56 runs: 1 to 3 s each on 4 vCPUs (AMD EPYC), summing to 2.1 min.", "Its runs, timed or not, include those on the perfect crystal, and the semilocal search for the defect's structures."]}}